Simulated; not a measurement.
{"formula": "AgRhF6", "space_group": "P2_1/c", "property": "a calculation that gave no result", "of": {"calculation": "magnetocrystalline anisotropy", "settings": {"functional": "r2SCAN", "self-consistent": false}}, "method": {"name": "magnetocrystalline anisotropy, for the crystal as relaxed in r²SCAN", "program": "dft"}, "notes": ["The remaining notes are on the crystal's structure and ground state.", "r²SCAN can choose the wrong magnetic order, or give one to a crystal that really has none."], "caution": "The crystal's structure or ground state is in some doubt; see the notes after the results.", "structure": {"cell": {"a": 4.96, "b": 5.581, "c": 9.525, "beta": 122.36}, "sites": [["Ag", "2a", 0, 0, 0], ["Rh", "2d", 0.5, 0, 0.5], ["F", "4e", 0.1107, 0.1604, 0.4298], ["F", "4e", 0.274, 0.6981, 0.4236], ["F", "4e", 0.4373, 0.0515, 0.2895]], "relaxed_in": "r²SCAN", "starting_structure": "a calculated one from the Alexandria database"}, "ground_state": {"method": "r²SCAN", "program": "dft", "energy_above_hull_meV_per_atom": 0, "magnetic_order": "ferromagnetic"}, "notes_on_the_results": {"notes": ["The anisotropy is not settled, since spin–orbit coupling cants the spins or mixes the levels too strongly for second variation to hold. Second variation gives K = 0.67 MJ/m³, which isn't given as a value. Spin–orbit coupling is added to the collinear state by second variation. In r²SCAN the spin moments within atomic spheres are Ag 0.46, Rh 0.70, F1 0.12, F2 0.08, F3 0.10 μB. The net spin moment gives μ₀M = 0.21 T. The magnetic atoms are taken to be those of Ag and Rh. Without spin–orbit coupling, and on a rough k-mesh, the gap is about 0.2 eV. The finest k-mesh has 576 points, with 127 empty bands and a smearing of 0.05 eV.", "The remaining notes are on the crystal's structure and ground state.", "Without a U, the gap in r²SCAN of a compound with moments on an open d shell can be several times too narrow.", "The ground state leaves out spin–orbit coupling, which is strong on Rh, and can change or remove the moments, and with them the order and any gap."]}, "run_times": {"this_calculation": ["r²SCAN single point with force-theorem magnetic anisotropy, 2 runs (16 atoms, 72 k-points, spin-polarised): 33 s and 2.0 min (576-point k-mesh for the non-self-consistent bands) on 16 vCPUs (AMD EPYC).", "pymatgen, Ewald sums of magnetic dipoles: 1 s on 4 vCPUs (AMD EPYC).", "Together these used 41 vCPU-minutes."]}}